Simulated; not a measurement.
{"formula": "CaIr(BO3)2", "space_group": "R-3", "property": "Mössbauer parameters", "of": {"nucleus": "193Ir"}, "method": {"name": "r²SCAN", "program": "dft", "known_error": "These runs use the DFT code's usual PAW data, as the ground state did."}, "notes": ["The hyperfine field rests on the calculated magnetic order, leaves out its orbital and dipolar parts, which can be as large, and isn't given as a value. It has hardly been tested at this nucleus, and may be several times off.", "Spin–orbit coupling is left out, which can move the gradients at and beside Ir. In our tests it moved some heavy elements' by next to nothing, and Bi's in Bi₂Se₃ by over half.", "The gradients are those of the magnetic state, whose order, uneven filling of the orbitals or slight distortion can give a site a gradient or an asymmetry that the structure's symmetry forbids.", "The gradient at Ir depends on how its open d shell is filled, which spin–orbit coupling, left out here, can change. In our tests on four salts of Fe with nearly degenerate d orbitals, the splittings were mostly 1.6 to 3 times too large.", "The remaining notes are on the crystal's structure and ground state.", "The magnetic orders were compared without spin–orbit coupling, which is strong on Ir, and can change which is lowest.", "r²SCAN can choose the wrong magnetic order, or give one to a crystal that really has none."], "caution": "The crystal's structure or ground state is in some doubt; see the notes after the results.", "structure": {"cell": {"a": 4.81, "c": 15.864}, "sites": [["Ca", "3a", 0, 0, 0], ["Ir", "3b", 0, 0, 0.5], ["B", "6c", 0, 0, 0.2363], ["O", "18f", 0.0273, 0.2987, 0.2397]], "relaxed_in": "r²SCAN", "starting_structure": "a calculated one from the Open Quantum Materials Database"}, "values": {"sites": {"Ir": {"isomer_shift_mm_per_s": -1.38, "quadrupole_splitting_mm_per_s": 6.16, "Vzz_1e21_V_per_m2": 39.8, "asymmetry": 0.13, "Vzz_axis": "along c", "contact_hyperfine_field_T": null}}}, "ground_state": {"method": "r²SCAN", "program": "dft", "energy_above_hull_meV_per_atom": 91, "magnetic_order": "antiferromagnetic"}, "notes_on_the_results": {"notes": ["The parameters are for atoms at rest. Velocities are for the γ ray of 73 keV. The splitting has the sign of eQVzz, for the ground level's tabulated quadrupole moment Q of +751 mb (Stone, IAEA, INDC(NDS)-0833, 2021).", "At Ir the calculation gives a contact hyperfine field of size 37.2 T.", "By Löwdin's projections in the DFT code, Ir's d orbitals hold 6.95 electrons, and dxy + dx²−y² − (dxz + dyz)/2 − dz² is +0.54, with z along the axis of Vzz. These counts move charge from anions to cations, so they compare only between sites with like neighbours, and to about 0.03 electron. A positive imbalance makes Vzz more positive, but uneven p orbitals, which aren't counted, often outweigh it.", "The isomer shift is against Ir metal, from the density at the nucleus by a straight line that is fitted to the measured shifts of 7 sites. So few sites make the known error itself unsure, and five of them are complex ions, which we calculated in salts of our own choice.", "The remaining notes are on the crystal's structure and ground state.", "Without a U, the gap in r²SCAN of a compound with moments on an open d shell can be several times too narrow.", "We don't give the band gap with spin–orbit coupling, which is in doubt."]}, "run_times": {"this_property": ["r²SCAN single point with electric field gradients (20 atoms, 400 k-points, spin-polarised): 95 s on 16 vCPUs (Intel Xeon).", "r²SCAN single point (20 atoms, 400 k-points, spin-polarised): 64 s on 16 vCPUs (AMD EPYC).", "Together these used 42 vCPU-minutes."]}}